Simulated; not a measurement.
{"formula": "Ag2GaCrO4", "space_group": "P-3m1", "property": "band gap", "method": {"name": "HSE06, without phonons or spin–orbit coupling", "program": "dft", "known_error": "In our tests on 44 magnetic insulators of 3d metals, HSE06 missed the measured gap, mostly an edge of absorption, by 0.7 eV on average, and was usually too wide."}, "notes": ["Whether the gap is direct is judged in the zone of the magnetic cell, which is 4 times as large as the crystal's primitive cell and folds its bands.", "The remaining notes are on the crystal's structure and ground state.", "r²SCAN+U can choose the wrong magnetic order, or give one to a crystal that really has none."], "values": {"band_gap_eV": 2.43, "gap_type": "indirect", "least_direct_gap_eV": 2.55, "sizes_of_the_largest_moments_within_atomic_spheres_μB": {"Cr": 2.47}}, "structure": {"cell": {"a": 2.987, "c": 12.402}, "sites": [["Ag", "2d", "1/3", "2/3", 0.2504], ["Ga", "1a", 0, 0, 0], ["Cr", "1b", 0, 0, 0.5], ["O", "2d", "1/3", "2/3", 0.0808], ["O", "2d", "1/3", "2/3", 0.4194]], "relaxed_in": "r²SCAN+U (U = 1 eV on Cr)", "starting_structure": "a calculated one from the Open Quantum Materials Database"}, "ground_state": {"method": "r²SCAN+U", "program": "dft", "energy_above_hull_meV_per_atom": 0, "band_gap_eV": 1.43, "magnetic_order": "antiferromagnetic", "kind_of_order_is_decided_in_this_method": false}, "run_times": {"this_property": ["HSE06 single point with band energies (32 atoms, 24 k-points, bands at 6 k-points, spin-polarised): 95 s on 32 vCPUs (AMD EPYC)."]}}